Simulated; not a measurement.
{"formula": "PaV3O6", "space_group": "R3", "property": "refractive index and optical absorption", "method": {"name": "r²SCAN+U by independent particles, moved to HSE06's gap, without excitons, local fields, phonons or spin–orbit coupling", "program": "dft", "known_error": "We have no test on magnets, and in our tests on 54 other crystals with direct gaps over 1.2 eV, it missed the refractive index measured below the gap by 3% on average."}, "notes": ["HSE06 can hold up moments and open a false gap in a compound that is really a metal, as many with one d electron or a mixed valence are.", "The onsets share the error of HSE06's gap. In our tests on seven magnetic oxides of Ti or V, HSE06's gap was 0.9 to 2.2 eV wider than the measured one.", "Coordinates of k are in the reciprocal axes of the conventional cell.", "The remaining notes are on the crystal's structure and ground state.", "Few compounds of Pa have been made, so a missing competing phase is likelier than usual.", "In our tests on oxides, the gap in r²SCAN with a U missed measured ones by 0.5 eV on average, and was about as often too wide as too narrow.", "r²SCAN+U can choose the wrong magnetic order, or give one to a crystal that really has none."], "caution": "Some of these results are doubtful; see the notes after them.", "values": {"refractive_index_at_long_wavelengths": 2.59, "electronic_permittivity": 6.7, "refractive_index_at_589_nm": 2.43, "refractive_index_at_589_nm_by_polarisation": {"across c": 2.84, "along c": 2.18}, "birefringence_at_long_wavelengths": 0.39, "birefringence_at_589_nm": 0.658, "abbe_number": null, "onset_of_direct_absorption_at_1_per_μm_eV": 1.58, "onset_above_band_gap_eV": 0.0, "onset_of_direct_absorption_at_10_per_μm_eV": 1.76, "direct_absorption_at_589_nm_per_μm": 23, "efficiency_of_an_ideal_solar_cell_0.5_μm_thick_by_direct_absorption_percent": 30.9}, "structure": {"cell": {"a": 5.328, "c": 14.307}, "sites": [["Pa", "3a", 0, 0, 0], ["V", "3a", 0, 0, 0.2], ["V", "3a", 0, 0, 0.5068], ["V", "3a", 0, 0, 0.7008], ["O", "9b", 0.0502, 0.3654, 0.269], ["O", "9b", 0.0163, 0.6659, 0.772]], "relaxed_in": "r²SCAN+U (U = 1 eV on V)", "starting_structure": "a calculated one from the Alexandria database"}, "ground_state": {"method": "r²SCAN+U", "program": "dft", "energy_above_hull_meV_per_atom": 39, "magnetic_order": "ferrimagnetic"}, "notes_on_the_results": {"notes": ["Every transition is moved up by 0.95 eV, which makes the least direct gap 1.58 eV, as in HSE06. That is also its band gap.", "The transition across r²SCAN+U's least direct gap, at the zone-boundary point k = (0, 0, 1.5), is weak: its Kane energy 2|p|²/m is 0.32 eV, as a mean over polarisations (0.00 across c and 0.95 along c). No transition at that point up to 3.0 eV higher has a mean Kane energy of 1 eV.", "Some polarisation reaches 1 per μm at 1.58 eV, and at 1.68 eV all of them do, a spread of 0.10 eV. By axis, it is first reached at 1.68 eV across c and 1.58 eV along c.", "Up to 9 eV, the mean ε₂, smoothed by 0.1 eV, has 5 peaks, of which the lowest in energy and the most prominent are 5.4 at 2.0 eV, 4.1 at 2.7 eV, 2.4 at 4.6 eV and 4.6 at 6.8 eV.", "Light of 589 nm lies above the direct gap, so the index there is the real part of a complex one, which we haven't tested and which can change fast with the wavelength. The mean index doesn't rise from 656 nm to 486, where it is 3.11 and 2.71, so it has no Abbe number.", "Sunlight (AM1.5G) offers 26.2 mA/cm² above the band gap of 1.58 eV, of which a film 500 nm thick on a mirror, with no reflection at its front, absorbs 26.2. With only the radiative loss of a perfect absorber with that gap, a film's efficiency would be 30.9%. That is as uncertain as the absorption near the edge.", "The shift exceeds the gap that it corrects, so the strength of the absorption near the edge is uncertain. Where that absorption is strong, the index is uncertain too, even at long wavelengths. In a magnet one shift for all transitions is crude, and those within an ion's own shell, which colour many such crystals, are missing. If p, d or f levels of Pa form a band edge, spin–orbit coupling mixes them, which can brighten a weak or forbidden transition, though not one that parity forbids, and can shrink the spread between polarisations. r²SCAN+U misplaces the f levels of Pa, so the transitions from or to them are unreliable."]}, "run_times": {"this_property": ["HSE06 single point with band energies (10 atoms, 4×4×4 k-mesh, bands at 2 k-points, spin-polarised): 1.7 min on 16 vCPUs (AMD EPYC).", "r²SCAN+U single point with independent-particle optics, 2 runs (10 atoms, 7×7×7 k-mesh, spin-polarised): 66 s (1 k-point for the optics, 41 empty bands) and 55 min (55 empty bands, k·p interpolation between the k-points) on 4 vCPUs (Intel Xeon).", "Together these used 4.2 vCPU-hours."]}}